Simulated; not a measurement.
{"formula": "Zr15N16", "space_group": "P-1", "property": "Bader charges", "method": {"name": "r²SCAN, with Bader's analysis of the density", "program": "our DFT code", "known_error": "In our tests on over 100 crystals, our DFT code's and VASP's mean charges of an element differed by 0.01 e in the median, and by about 0.3 e at most, in perchlorates, where our DFT code's match a calculation with all the electrons."}, "notes": ["Sites are numbered by element in the order of the structure's list, and are given only where an element's atoms differ by 0.05 e or more.", "A Bader charge is not an oxidation state: in a salt it's usually smaller, and in an alloy it also counts how the atoms share the space.", "Our own script averages the atoms' charges, and gives any maximum of the density on a bond between two like atoms of a non-metal or metalloid to those atoms.", "Electrons between the atoms, as in an electride, count as an atom's unless the density has a maximum there."], "values": {"mean_charges_e": {"Zr": 2.05, "N": -1.92}, "charges_of_unlike_sites_e": {"Zr1": 2.1, "Zr2": 2.08, "Zr3": 2.07, "Zr4": 2.02, "Zr5": 2.06, "Zr6": 2.03, "Zr7": 2.04, "Zr8": 2.03, "N1": -1.96, "N2": -1.94, "N3": -1.97, "N4": -1.96, "N5": -1.85, "N6": -1.85, "N7": -1.96, "N8": -1.85, "N9": -1.97}, "mean_basin_volumes_Å3": {"Zr": 11.4, "N": 13.2}}, "structure": {"cell": {"a": 5.609, "b": 8.552, "c": 8.55, "alpha": 106.55, "beta": 90.06, "gamma": 102.64}, "sites": [["Zr", "1a", 0, 0, 0], ["Zr", "2i", 0.0596, 0.6796, 0.122], ["Zr", "2i", 0.1445, 0.3766, 0.2452], ["Zr", "2i", 0.1895, 0.0607, 0.3733], ["Zr", "2i", 0.2452, 0.7509, 0.5065], ["Zr", "2i", 0.3139, 0.4386, 0.6327], ["Zr", "2i", 0.3789, 0.1357, 0.7564], ["Zr", "2i", 0.4301, 0.8052, 0.8784], ["N", "1f", 0.5, 0, 0.5], ["N", "1g", 0, 0.5, 0.5], ["N", "2i", 0.0616, 0.1882, 0.6254], ["N", "2i", 0.122, 0.8764, 0.7537], ["N", "2i", 0.1725, 0.5649, 0.8702], ["N", "2i", 0.2439, 0.2438, 0], ["N", "2i", 0.3108, 0.9371, 0.1246], ["N", "2i", 0.3686, 0.6297, 0.2597], ["N", "2i", 0.4425, 0.3121, 0.3764]], "relaxed_in": "r²SCAN", "starting_structure": "a calculated one from the Open Quantum Materials Database"}, "ground_state": {"method": "r²SCAN", "program": "our DFT code", "energy_above_hull_meV_per_atom": 10, "magnetic_order": "none"}, "run_times": {"this_property": ["Our DFT code, r²SCAN single point with Bader charges (31 atoms, 630 k-points): 2.3 min on 16 vCPUs (AMD EPYC)."]}}